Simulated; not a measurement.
{"formula": "Sr3InP3", "space_group": "Pnma", "property": "refractive index and optical absorption", "method": {"name": "r²SCAN+rVV10 by independent particles, moved to HSE06's gap, without excitons, local fields, phonons or spin–orbit coupling", "program": "dft", "known_error": "In our tests on 54 crystals with direct gaps over 1.2 eV, it missed the refractive index measured below the gap by 3% on average, while Abbe numbers were about a quarter too high, and absorption near the edge was often only half the measured."}, "notes": ["The onsets share the error of HSE06's gap. In our tests on 150 semiconductors to which it gave 1 to 4 eV, HSE06 missed the measured gap by 0.3 eV on average, and was up to about 1 eV too narrow in ionic ones."], "caution": "Some of these results are doubtful; see the notes after them.", "structure": {"cell": {"a": 12.818, "b": 4.324, "c": 13.825}, "sites": [["Sr", "4c", 0.0737, 0.25, 0.1045], ["Sr", "4c", 0.2742, 0.25, 0.2935], ["Sr", "4c", 0.3562, 0.25, 0.003], ["In", "4c", 0.0526, 0.25, 0.7018], ["P", "4c", 0.0467, 0.25, 0.3564], ["P", "4c", 0.0952, 0.25, 0.885], ["P", "4c", 0.2416, 0.25, 0.6281]], "relaxed_in": "r²SCAN+rVV10", "starting_structure": "a measured one from the Crystallography Open Database"}, "values": {"refractive_index_at_long_wavelengths": 2.82, "electronic_permittivity": 7.93, "refractive_index_at_589_nm": 3.26, "refractive_index_at_589_nm_by_polarisation": {"along a": 3.28, "along b": 3.26, "along c": 3.24}, "birefringence_at_long_wavelengths": 0.024, "birefringence_at_589_nm": 0.038, "abbe_number": null, "onset_of_direct_absorption_at_1_per_μm_eV": 1.71, "onset_above_band_gap_eV": 0.28, "onset_of_direct_absorption_at_10_per_μm_eV": 2.64, "direct_absorption_at_589_nm_per_μm": 3.6, "efficiency_of_an_ideal_solar_cell_0.5_μm_thick_by_direct_absorption_percent": 23.2}, "ground_state": {"method": "r²SCAN+rVV10", "program": "dft", "energy_above_hull_meV_per_atom": 0, "magnetic_order": "none"}, "notes_on_the_results": {"notes": ["Every transition is moved up by 0.37 eV, which makes the least direct gap 1.43 eV, as in HSE06. That is also its band gap.", "The transition across r²SCAN+rVV10's least direct gap, at Γ, is forbidden or nearly so: its Kane energy 2|p|²/m is under 0.01 eV. The first transition at that point whose mean Kane energy is 1 eV or more lies 0.21 eV higher.", "Some polarisation reaches 1 per μm at 1.62 eV, and at 1.90 eV all of them do, a spread of 0.28 eV. By axis, it is first reached at 1.90 eV along a, 1.62 eV along b and 1.74 eV along c.", "Up to 8 eV, the mean ε₂, smoothed, has a peak of 13 at 3.9 eV.", "Light of 589 nm lies above the direct gap, so the index there is the real part of a complex one, which we haven't tested and which can change fast with the wavelength. The mean index rises by 0.3379 from 656 to 486 nm, for an Abbe number of 6.7, which doesn't count, since the crystal absorbs at or near those wavelengths.", "Sunlight (AM1.5G) offers 31.5 mA/cm² above the band gap of 1.43 eV, of which a film 500 nm thick on a mirror, with no reflection at its front, absorbs 22.4. With only the radiative loss of a perfect absorber with that gap, a film's efficiency would be 23.2%.", "The remaining notes are on the crystal's structure and ground state.", "Learned potentials relaxed some other structures of this formula and put them higher, and DFT didn't calculate them, so one may still be lower.", "At its size, the gap in r²SCAN+rVV10 is typically 20 to 40% too narrow, by our tests, and can be under half the real one."]}, "run_times": {"this_property": ["HSE06 single point (28 atoms, 12 k-points): 26 s on 32 vCPUs (AMD EPYC).", "r²SCAN+rVV10 single point with independent-particle optics, 2 runs (28 atoms, 24 k-points): 33 s (1 k-point for the optics, 103 empty bands) and 10 min (197 empty bands) on 16 vCPUs (AMD EPYC).", "Together these used 3.0 vCPU-hours."]}}